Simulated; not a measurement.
{"series": "Capture at the (0/-1) level of Ag on a cation's site, in several hosts", "what_changes": "the host", "about": "These values are gathered from the members' own records, and the series may have further members that aren't given here. A pair of members is compared in the methods that have both. The methods disagree on it if two put it in opposite orders, each by more than any stated margin, and it's otherwise too close to tell if one is within that margin. Signs are counted likewise. A percentage is null where the mean size is within the margin. Agreement between methods doesn't show that they're right.", "quantities": [{"quantity": "the level above the valence band, in eV", "methods_and_checks": ["DFT, in supercells of 120 to 224 sites, with the screened hybrid HSE06, r²SCAN with 1/ε∞ of exact exchange (DD-r²SCAN), the middle-range hybrid HISS and plain r²SCAN. Each has its own band edges and its own curves, along the line between the two charges' minima. A small v is a vacancy. HSE06's levels passed their lab check, missing 55 measured ones, mostly in Si, Ge and GaN, by 0.13 eV on average (10% of the gap), while HISS's and r²SCAN's failed it. HSE06's differences within a host missed by 0.14 eV, nearly their own mean size, its only three in oxides were about 0.4 eV too shallow, and no gate oxide or silicon nitride was checked."], "members": [{"member": "Ag_Ga in In₀.₅Ga₀.₅As, with In and Ga in alternate (001) planes (the real alloy is mostly random)", "note": "Its own record has further notes.", "r²SCAN": 0.09}, {"member": "Ag_Ga in zinc-blende GaAs"}, {"member": "Ag_In in zinc-blende InP", "HISS": 0.43, "r²SCAN": 0.25}, {"member": "Ag_Cd in zinc-blende CdTe"}, {"member": "Ag_Ga in zinc-blende GaP", "note": "Its own record has further notes.", "DD-r²SCAN": 0.52, "HISS": 0.57}, {"member": "Ag_Zn in zinc-blende ZnSe", "HSE06": 0.39, "HISS": 0.45}, {"member": "Ag_Zn in wurtzite ZnO", "HSE06": 1.14, "DD-r²SCAN": 1.5, "HISS": 1.5}, {"member": "Ag_In in bixbyite In₂O₃", "HSE06": 1.91, "DD-r²SCAN": 2.23, "HISS": 2.15, "r²SCAN": 1.46}, {"member": "Ag_Sn in rutile SnO₂", "DD-r²SCAN": 1.74, "HISS": 1.71, "r²SCAN": 0.88}, {"member": "Ag_Ga in crystalline InGaZnO₄, with Ga and Zn ordered in rows", "HSE06": 1.54, "HISS": 1.79, "r²SCAN": 0.91}, {"member": "Ag_Ga in wurtzite GaN", "HSE06": 1.23, "DD-r²SCAN": 1.47, "HISS": 1.47, "r²SCAN": 0.88}, {"member": "Ag_Ti in tetragonal SrTiO₃", "note": "0 is never the stable charge. Its own record has further notes.", "HSE06": 0.93, "DD-r²SCAN": 1.07, "HISS": 1.13, "r²SCAN": 0.59}, {"member": "Ag_Zn in zinc-blende ZnS", "HISS": 0.7}, {"member": "Ag_Ge in rutile GeO₂", "HSE06": 1.46, "DD-r²SCAN": 1.79, "HISS": 1.76, "r²SCAN": 0.88}, {"member": "Ag_Ga in β-Ga₂O₃", "note": "It lies on site 2 of Ga's 2 kinds (6 O at a mean 2.00 Å in the crystal).", "HSE06": 2.29, "DD-r²SCAN": 2.89, "HISS": 2.66, "r²SCAN": 1.74}, {"member": "Ag_Zr in monoclinic ZrO₂", "note": "0 is never the stable charge. Its own record has further notes.", "HSE06": 1.08, "DD-r²SCAN": 1.5, "HISS": 1.64, "r²SCAN": 0.39}, {"member": "Ag_Al in wurtzite AlN", "HSE06": 1.72, "DD-r²SCAN": 2.2, "HISS": 2.06, "r²SCAN": 1.34}, {"member": "Ag_Hf in Hf₀.₅Zr₀.₅O₂ in hafnia's polar orthorhombic form, with Hf and Zr in alternate (001) planes", "HSE06": 1.16, "DD-r²SCAN": 1.51, "HISS": 1.59}, {"member": "Ag_Hf in monoclinic HfO₂", "note": "0 is never the stable charge.", "HSE06": 1.1, "DD-r²SCAN": 1.59, "HISS": 1.65}, {"member": "Ag_Si in β-Si₃N₄", "HSE06": 0.94, "HISS": 1.25}, {"member": "Ag_Mg in rock-salt MgO", "HSE06": 2.64, "DD-r²SCAN": 3.64, "HISS": 3.19, "r²SCAN": 2.08}, {"member": "Ag_Si in α-quartz SiO₂", "note": "Its own record has further notes.", "HSE06": 2.24, "r²SCAN": 1.72}, {"member": "Ag_Al in α-Al₂O₃", "note": "Its own record has further notes.", "HSE06": 2.9, "DD-r²SCAN": 3.75, "HISS": 3.26, "r²SCAN": 2.4}]}, {"quantity": "the mean of the two charges' relaxation energies, in eV", "methods_and_checks": ["DFT, in supercells of 120 to 224 sites, with the screened hybrid HSE06, r²SCAN with 1/ε∞ of exact exchange (DD-r²SCAN), the middle-range hybrid HISS and plain r²SCAN. Each has its own band edges and its own curves, along the line between the two charges' minima. A small v is a vacancy. These missed their lab check: 20 in HSE06, mostly in GaN, were too large by 0.17 eV on average (53% of their mean), as an offset and not a factor, though changes within a host were good to 28%."], "members": [{"member": "Ag_Ga in In₀.₅Ga₀.₅As, with In and Ga in alternate (001) planes (the real alloy is mostly random)", "note": "Its own record has further notes.", "HSE06": 0.05, "DD-r²SCAN": 0.05, "r²SCAN": 0.04}, {"member": "Ag_Ga in zinc-blende GaAs"}, {"member": "Ag_In in zinc-blende InP"}, {"member": "Ag_Cd in zinc-blende CdTe", "note": "DD-r²SCAN's and HISS's rest on an extended curve.", "HISS": 0.09, "r²SCAN": 0.06}, {"member": "Ag_Ga in zinc-blende GaP", "note": "Its own record has further notes.", "r²SCAN": 0.09}, {"member": "Ag_Zn in zinc-blende ZnSe", "HISS": 0.2}, {"member": "Ag_Zn in wurtzite ZnO", "HSE06": 0.74, "DD-r²SCAN": 0.78, "HISS": 0.89}, {"member": "Ag_In in bixbyite In₂O₃", "DD-r²SCAN": 1.06, "HISS": 1.19, "r²SCAN": 0.82}, {"member": "Ag_Sn in rutile SnO₂", "HSE06": 0.85, "DD-r²SCAN": 0.88, "HISS": 0.95, "r²SCAN": 0.71}, {"member": "Ag_Ga in crystalline InGaZnO₄, with Ga and Zn ordered in rows", "HSE06": 0.93, "DD-r²SCAN": 0.98, "HISS": 1.07, "r²SCAN": 0.74}, {"member": "Ag_Ga in wurtzite GaN", "HISS": 0.45}, {"member": "Ag_Ti in tetragonal SrTiO₃", "note": "0 is never the stable charge. Its own record has further notes.", "HSE06": 1.07, "DD-r²SCAN": 1.06}, {"member": "Ag_Zn in zinc-blende ZnS", "DD-r²SCAN": 0.25}, {"member": "Ag_Ge in rutile GeO₂", "HSE06": 0.93, "HISS": 1.03}, {"member": "Ag_Ga in β-Ga₂O₃", "note": "It lies on site 2 of Ga's 2 kinds (6 O at a mean 2.00 Å in the crystal).", "DD-r²SCAN": 1.06, "r²SCAN": 0.9}, {"member": "Ag_Zr in monoclinic ZrO₂", "note": "0 is never the stable charge. Its own record has further notes. HSE06's and r²SCAN's rest on an extended curve.", "HSE06": 1.37, "DD-r²SCAN": 1.4, "HISS": 1.52}, {"member": "Ag_Al in wurtzite AlN", "HSE06": 0.51, "r²SCAN": 0.48}, {"member": "Ag_Hf in Hf₀.₅Zr₀.₅O₂ in hafnia's polar orthorhombic form, with Hf and Zr in alternate (001) planes", "DD-r²SCAN": 1.16, "HISS": 1.29}, {"member": "Ag_Hf in monoclinic HfO₂", "note": "0 is never the stable charge. HSE06's and r²SCAN's rest on an extended curve.", "HSE06": 1.35, "DD-r²SCAN": 1.4, "HISS": 1.5, "r²SCAN": 1.08}, {"member": "Ag_Si in β-Si₃N₄", "note": "r²SCAN's rests on an extended curve.", "HSE06": 0.59, "HISS": 0.73, "r²SCAN": 0.51}, {"member": "Ag_Mg in rock-salt MgO", "HSE06": 1.28, "DD-r²SCAN": 1.39, "HISS": 1.41, "r²SCAN": 1.16}, {"member": "Ag_Si in α-quartz SiO₂", "note": "Its own record has further notes.", "HSE06": 1.08, "r²SCAN": 0.89}, {"member": "Ag_Al in α-Al₂O₃", "note": "Its own record has further notes.", "HSE06": 1.16, "DD-r²SCAN": 1.26, "HISS": 1.27, "r²SCAN": 1.08}]}, {"quantity": "the classical barrier to capturing an electron, in eV, where the level is in the gap and the curves give one under 2.5", "methods_and_checks": ["DFT, in supercells of 120 to 224 sites, with the screened hybrid HSE06, r²SCAN with 1/ε∞ of exact exchange (DD-r²SCAN), the middle-range hybrid HISS and plain r²SCAN. Each has its own band edges and its own curves, along the line between the two charges' minima. A small v is a vacancy. These missed their lab check: half of 16 in HSE06 were 0.12 to 2.3 eV where the measured activation energy is under 0.09, so a high one doesn't show that the real capture is slow."], "members": [{"member": "Ag_Ga in In₀.₅Ga₀.₅As, with In and Ga in alternate (001) planes (the real alloy is mostly random)", "note": "Its own record has further notes."}, {"member": "Ag_Ga in zinc-blende GaAs", "note": "HSE06's, DD-r²SCAN's and HISS's rest on an extended curve."}, {"member": "Ag_In in zinc-blende InP", "note": "HSE06's, DD-r²SCAN's, HISS's and r²SCAN's rest on an extended curve."}, {"member": "Ag_Cd in zinc-blende CdTe", "note": "HSE06's rests on an extended curve."}, {"member": "Ag_Ga in zinc-blende GaP", "note": "Its own record has further notes. HSE06's is over 2.5."}, {"member": "Ag_Zn in zinc-blende ZnSe", "note": "HSE06's is over 2.5."}, {"member": "Ag_Zn in wurtzite ZnO"}, {"member": "Ag_In in bixbyite In₂O₃", "HSE06": 0.03, "DD-r²SCAN": 0.01, "HISS": 0.0}, {"member": "Ag_Sn in rutile SnO₂", "r²SCAN": 0.01}, {"member": "Ag_Ga in crystalline InGaZnO₄, with Ga and Zn ordered in rows", "HSE06": 0.06, "r²SCAN": 0.0}, {"member": "Ag_Ga in wurtzite GaN", "note": "HSE06's, DD-r²SCAN's, HISS's and r²SCAN's rest on an extended curve."}, {"member": "Ag_Ti in tetragonal SrTiO₃", "note": "0 is never the stable charge. Its own record has further notes."}, {"member": "Ag_Zn in zinc-blende ZnS", "note": "HSE06's is over 2.5."}, {"member": "Ag_Ge in rutile GeO₂"}, {"member": "Ag_Ga in β-Ga₂O₃", "note": "It lies on site 2 of Ga's 2 kinds (6 O at a mean 2.00 Å in the crystal). HSE06's, DD-r²SCAN's, HISS's and r²SCAN's rest on an extended curve.", "r²SCAN": 0.04}, {"member": "Ag_Zr in monoclinic ZrO₂", "note": "0 is never the stable charge. Its own record has further notes. HSE06's and r²SCAN's rest on an extended curve."}, {"member": "Ag_Al in wurtzite AlN", "note": "HSE06's is over 2.5."}, {"member": "Ag_Hf in Hf₀.₅Zr₀.₅O₂ in hafnia's polar orthorhombic form, with Hf and Zr in alternate (001) planes", "note": "HSE06's, DD-r²SCAN's and HISS's rest on an extended curve."}, {"member": "Ag_Hf in monoclinic HfO₂", "note": "0 is never the stable charge. HSE06's, HISS's and r²SCAN's rest on an extended curve."}, {"member": "Ag_Si in β-Si₃N₄", "note": "HSE06's is over 2.5."}, {"member": "Ag_Mg in rock-salt MgO"}, {"member": "Ag_Si in α-quartz SiO₂", "note": "Its own record has further notes. HSE06's is over 2.5."}, {"member": "Ag_Al in α-Al₂O₃", "note": "Its own record has further notes. HSE06's is over 2.5."}]}, {"quantity": "the classical barrier to capturing a hole, in eV, where the level is in the gap and the curves give one under 2.5", "methods_and_checks": ["DFT, in supercells of 120 to 224 sites, with the screened hybrid HSE06, r²SCAN with 1/ε∞ of exact exchange (DD-r²SCAN), the middle-range hybrid HISS and plain r²SCAN. Each has its own band edges and its own curves, along the line between the two charges' minima. A small v is a vacancy. These missed their lab check: half of 16 in HSE06 were 0.12 to 2.3 eV where the measured activation energy is under 0.09, so a high one doesn't show that the real capture is slow."], "members": [{"member": "Ag_Ga in In₀.₅Ga₀.₅As, with In and Ga in alternate (001) planes (the real alloy is mostly random)", "note": "Its own record has further notes. HSE06's and r²SCAN's rest on an extended curve.", "HSE06": 0.03, "r²SCAN": 0.02}, {"member": "Ag_Ga in zinc-blende GaAs", "note": "HSE06's, DD-r²SCAN's, HISS's and r²SCAN's rest on an extended curve."}, {"member": "Ag_In in zinc-blende InP", "note": "HSE06's, DD-r²SCAN's, HISS's and r²SCAN's rest on an extended curve."}, {"member": "Ag_Cd in zinc-blende CdTe", "note": "HSE06's, DD-r²SCAN's, HISS's and r²SCAN's rest on an extended curve.", "HSE06": 0.04, "HISS": 0.03, "r²SCAN": 0.03}, {"member": "Ag_Ga in zinc-blende GaP", "note": "Its own record has further notes. HSE06's, DD-r²SCAN's, HISS's and r²SCAN's rest on an extended curve."}, {"member": "Ag_Zn in zinc-blende ZnSe", "note": "HSE06's, DD-r²SCAN's, HISS's and r²SCAN's rest on an extended curve."}, {"member": "Ag_Zn in wurtzite ZnO", "note": "HSE06's, DD-r²SCAN's and HISS's rest on an extended curve.", "HSE06": 0.09}, {"member": "Ag_In in bixbyite In₂O₃"}, {"member": "Ag_Sn in rutile SnO₂", "note": "HSE06's, DD-r²SCAN's, HISS's and r²SCAN's rest on an extended curve.", "r²SCAN": 0.02}, {"member": "Ag_Ga in crystalline InGaZnO₄, with Ga and Zn ordered in rows", "r²SCAN": 0.02}, {"member": "Ag_Ga in wurtzite GaN", "note": "HSE06's, DD-r²SCAN's, HISS's and r²SCAN's rest on an extended curve."}, {"member": "Ag_Ti in tetragonal SrTiO₃", "note": "0 is never the stable charge. Its own record has further notes. HSE06's, DD-r²SCAN's and HISS's rest on an extended curve.", "HSE06": 0.0, "DD-r²SCAN": 0.0, "HISS": 0.0, "r²SCAN": 0.02}, {"member": "Ag_Zn in zinc-blende ZnS", "note": "HSE06's, DD-r²SCAN's, HISS's and r²SCAN's rest on an extended curve."}, {"member": "Ag_Ge in rutile GeO₂", "note": "HSE06's, DD-r²SCAN's, HISS's and r²SCAN's rest on an extended curve.", "r²SCAN": 0.01}, {"member": "Ag_Ga in β-Ga₂O₃", "note": "It lies on site 2 of Ga's 2 kinds (6 O at a mean 2.00 Å in the crystal). r²SCAN's rests on an extended curve."}, {"member": "Ag_Zr in monoclinic ZrO₂", "note": "0 is never the stable charge. Its own record has further notes. HSE06's, DD-r²SCAN's, HISS's and r²SCAN's rest on an extended curve.", "HSE06": 0.01, "DD-r²SCAN": 0.01, "HISS": 0.01, "r²SCAN": 0.09}, {"member": "Ag_Al in wurtzite AlN", "note": "HSE06's, DD-r²SCAN's, HISS's and r²SCAN's rest on an extended curve."}, {"member": "Ag_Hf in Hf₀.₅Zr₀.₅O₂ in hafnia's polar orthorhombic form, with Hf and Zr in alternate (001) planes", "note": "DD-r²SCAN's and HISS's rest on an extended curve.", "HSE06": 0.02}, {"member": "Ag_Hf in monoclinic HfO₂", "note": "0 is never the stable charge. HSE06's, DD-r²SCAN's, HISS's and r²SCAN's rest on an extended curve.", "HSE06": 0.0, "DD-r²SCAN": 0.02, "HISS": 0.01}, {"member": "Ag_Si in β-Si₃N₄", "note": "HSE06's, DD-r²SCAN's, HISS's and r²SCAN's rest on an extended curve.", "r²SCAN": 0.01}, {"member": "Ag_Mg in rock-salt MgO", "note": "HSE06's, DD-r²SCAN's, HISS's and r²SCAN's rest on an extended curve."}, {"member": "Ag_Si in α-quartz SiO₂", "note": "Its own record has further notes. HSE06's and r²SCAN's rest on an extended curve."}, {"member": "Ag_Al in α-Al₂O₃", "note": "Its own record has further notes."}]}]}